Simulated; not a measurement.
{"material": "amorphous SiO₂/largely crystalline HfO₂ with an oxide layer of 50% Bi and 50% Sn, at 3.6×10¹⁴ cations/cm²", "family": "thinner and thicker dipole layers between amorphous silica and largely crystalline hafnia", "design": {"dopant": "Bi", "codopant": "Sn", "share": 50, "cations": 4}, "added_cations_1e14_per_cm2": {"Bi": 1.81, "Sn": 1.81}, "method": "Learned potentials made this structure. NEP89 quenched the two films, and PET-MAD relaxed them, and then, with every mass set to 25 u, melted the middle of the stack at 5000 K, held it at 3200 K for 4.5 ps, cooled it to 1400 K in 9 ps and then to 100 K, and relaxed it. r²SCAN at 500 eV (PAW, Γ point, dipole correction) then relaxed it for up to 12 steps, towards 0.12 eV/Å. Atoms tagged 0 stayed where the potentials put them, and those tagged 2 moved as one body. The undoped stacks' and crystalline oxides' values were calculated beforehand in the DFT code, with the same PAW files. A threshold shift is the vacuum step of a blank, which is the same stack with a layer of HfO₂, less this stack's. The blank's layer has as many cations as this one. What HSE06 adds to the blank is taken from a blank with eight. No cell was tested for whether bonds still join the silica to the hafnia.", "check_against_measurements": "At this dose the method failed its check. With La, Al and Y, mean shifts from the blank were 0.165 V off, where predicting no shift gives 0.166, though the three came out in the measured order. From the stack with no layer, which wasn't the check's zero, they were 0.05 V off. The measured values were interpolated or scaled from other doses, and the other elements and quantities are unchecked at this one. No measured shift was compared for Bi. No measured shift was compared for Sn.", "limits": "There is no silicon channel, gate metal or fixed charge, and the layer was put at the interface by hand. The potentials have no explicit long-range electrostatics. PET-MAD's energies favour large dipoles more than r²SCAN's do, so it probably exaggerates differences between layers. The slab's free faces can set its gap. The melt's height is fixed by an assumed volume for each oxide, which the added thickness mostly repeats.", "note": "This is one small glass. Its step scatters from glass to glass by 0.6 to 1.2 V, depending on the layer, so only the mean of many is a prediction. A state's shares are as the DFT code divides it among the atoms, and another division would give other shares.", "zero_of_the_shifts": "The blank only adds HfO₂ to HfO₂, which should shift nothing, yet its vacuum step lies 0.21 ± 0.05 V from that of the stack with no layer, for an unknown cause. So the zero of these shifts is unsure by about that much, and those from the blank were mostly more negative than the measured ones. This layer's mean shift is negative from the blank and positive from the stack with no layer, so the calculation doesn't show which way it moves a threshold.", "threshold_shift_of_all_cells_V": {"mean": -0.192, "standard_error": 0.061, "cells": 123, "mean_from_the_stack_with_no_layer": 0.01}, "r2SCAN": {"vacuum_step_hafnia_less_silica_eV": 0.199, "slab_gap_eV": 2.417, "highest_filled_state_shares": {"O": 0.96, "Si": 0.0, "Hf": 0.04, "Sn": 0.0, "Bi": 0.0}, "lowest_empty_state_shares": {"O": 0.51, "Si": 0.04, "Hf": 0.02, "Sn": 0.14, "Bi": 0.28}, "threshold_shift_V": -1.387, "largest_force_left_eV_per_angstrom": 0.118, "dopants": {"Bi": {"effective_coordination_number": 2.93, "oxygen_bond_angstrom": 2.141, "share_of_its_oxygens_on_Si": 0.5, "share_of_its_oxygens_on_Hf": 0.67}, "Sn": {"effective_coordination_number": 4.67, "oxygen_bond_angstrom": 2.012, "share_of_its_oxygens_on_Si": 0.6, "share_of_its_oxygens_on_Hf": 0.6}}, "Si_O_Si_bridges": 41, "oxygens_on_one_Si": 14, "O_O_bonds": 0}, "structure_from_the_learned_potentials": {"cell_angstrom": [10.5, 10.5, 28.0], "elements": "O O Si O O O O O O O Si O O O Si Si O O Si Si O O Si Si O O Si O Si Si O Si Si Si Si Si O Si Si O Si O Si O O O O O Si O O O O O O Si O O O O O O O Si O O Si O O O O O O Hf Hf Hf O O O Hf O O O O O Hf O O O Hf Hf Hf O O O Hf O O O O O Hf O O O O O O O Hf O O O O Hf O Hf O O Hf Hf O O O Hf O O O O O Hf O Hf Hf Hf Hf O Hf O O O Hf O Hf O O Sn Bi O Bi Sn O O O O", "tags": "10100010110100101111011010000011100011111111101011110000100000100001011122112221211122111112122221211212212122121111121221112222222111121112222111111111111", "positions_angstrom": [[8.648, 8.808, 9.987], [10.096, 2.97, 6.031], [1.703, 0.561, 11.198], [10.276, 7.886, 8.154], [8.275, 9.634, 7.511], [0.673, 5.413, 7.272], [8.364, 5.37, 10.203], [6.567, 9.819, 5.366], [3.503, 6.606, 11.139], [0.575, 1.247, 12.127], [7.968, 6.648, 6.38], [4.364, 2.518, 16.161], [10.433, 0.871, 7.575], [6.603, 4.826, 8.372], [4.465, 5.813, 14.429], [10.237, 1.318, 6.021], [6.493, 3.453, 14.549], [8.557, 1.985, 12.049], [9.108, 1.746, 15.928], [2.327, 5.538, 10.735], [8.426, 7.992, 5.524], [2.951, 4.226, 9.97], [6.012, 3.891, 13.108], [3.906, 7.888, 7.93], [2.576, 9.913, 11.883], [9.047, 0.356, 5.396], [1.273, 0.52, 8.406], [5.052, 3.951, 6.55], [8.095, 9.594, 5.898], [8.754, 8.41, 8.462], [7.033, 4.922, 12.395], [4.724, 7.542, 10.71], [3.027, 2.678, 9.538], [2.573, 0.771, 5.866], [4.541, 2.48, 7.001], [5.128, 10.182, 6.031], [6.709, 0.542, 10.745], [9.922, 2.142, 12.899], [7.213, 2.022, 11.164], [6.028, 6.603, 10.479], [7.334, 6.028, 11.275], [3.207, 6.811, 14.481], [0.99, 4.722, 13.543], [1.753, 2.084, 8.75], [1.758, 5.045, 12.142], [2.347, 10.496, 7.302], [3.557, 10.14, 14.283], [4.578, 6.407, 7.781], [8.024, 4.205, 9.095], [1.276, 6.25, 9.71], [7.833, 7.322, 12.137], [7.479, 2.883, 9.836], [7.896, 7.128, 7.949], [5.435, 1.147, 6.713], [3.135, 2.264, 6.205], [9.962, 4.317, 6.993], [5.342, 8.709, 11.743], [4.354, 2.448, 8.607], [2.32, 7.533, 7.691], [6.473, 6.124, 6.023], [8.878, 5.3, 6.27], [1.109, 0.936, 5.186], [4.259, 8.409, 9.423], [0.96, 6.769, 8.166], [9.624, 3.639, 8.44], [4.681, 8.892, 6.916], [5.628, 5.337, 7.173], [2.929, 1.693, 10.889], [3.78, 10.468, 5.107], [9.998, 8.643, 16.996], [10.342, 3.684, 13.01], [1.084, 10.356, 9.848], [5.761, 5.625, 20.882], [7.016, 2.123, 22.464], [6.385, 3.532, 16.551], [4.392, 1.779, 18.125], [8.484, 5.627, 21.069], [5.761, 2.124, 20.882], [5.724, 0.374, 22.839], [3.392, 8.984, 18.342], [5.722, 7.38, 22.838], [10.407, 6.058, 17.019], [9.75, 1.611, 14.404], [4.579, 4.673, 13.27], [0.469, 3.876, 22.83], [9.6, 7.375, 21.357], [1.74, 7.724, 18.783], [6.865, 5.594, 17.43], [7.311, 8.571, 17.825], [0.424, 7.529, 15.477], [4.186, 8.48, 15.286], [7.018, 9.122, 22.464], [9.812, 0.433, 19.247], [3.236, 2.126, 21.078], [5.764, 9.12, 20.88], [9.598, 3.875, 21.356], [0.47, 0.375, 22.831], [9.649, 7.232, 19.202], [8.486, 9.124, 21.07], [4.94, 3.829, 18.417], [1.746, 10.392, 18.329], [4.348, 7.378, 21.368], [7.823, 9.696, 13.194], [8.165, 7.373, 22.887], [2.91, 3.875, 22.89], [4.368, 7.397, 19.325], [5.722, 3.878, 22.839], [2.42, 2.515, 17.887], [8.163, 3.875, 22.882], [1.76, 9.124, 22.464], [2.258, 8.686, 16.225], [0.468, 7.375, 22.831], [4.484, 7.566, 16.991], [8.685, 7.257, 15.382], [4.876, 5.919, 18.098], [4.478, 10.171, 16.937], [0.606, 1.967, 18.694], [0.512, 5.619, 20.874], [8.315, 3.082, 16.351], [1.762, 5.623, 22.463], [7.017, 5.625, 22.464], [6.156, 9.207, 15.189], [4.224, 0.188, 19.3], [1.908, 3.938, 14.675], [9.599, 0.376, 21.358], [3.233, 9.128, 21.078], [2.909, 0.376, 22.893], [3.234, 5.627, 21.076], [0.508, 2.123, 20.876], [8.165, 0.374, 22.885], [4.35, 0.376, 21.369], [6.325, 1.662, 17.55], [8.482, 7.031, 17.463], [0.216, 9.161, 18.753], [6.612, 10.165, 16.919], [4.35, 3.878, 21.367], [4.629, 5.068, 15.911], [7.402, 7.992, 14.139], [0.38, 6.065, 14.14], [0.51, 9.12, 20.876], [8.482, 2.124, 21.07], [1.762, 2.125, 22.462], [2.908, 7.375, 22.891], [0.865, 5.802, 18.725], [0.032, 3.878, 19.016], [5.955, 2.633, 12.054], [2.897, 3.873, 16.392], [1.556, 0.05, 15.341], [10.456, 1.66, 16.827], [4.412, 0.196, 12.456], [7.416, 9.295, 11.367], [0.437, 9.153, 14.346], [8.2, 0.427, 16.072], [2.688, 5.327, 17.786], [5.67, 6.911, 14.278]]}, "structure_after_r2SCAN": {"cell_angstrom": [10.5, 10.5, 28.0], "elements": "O O Si O O O O O O O Si O O O Si Si O O Si Si O O Si Si O O Si O Si Si O Si Si Si Si Si O Si Si O Si O Si O O O O O Si O O O O O O Si O O O O O O O Si O O Si O O O O O O Hf Hf Hf O O O Hf O O O O O Hf O O O Hf Hf Hf O O O Hf O O O O O Hf O O O O O O O Hf O O O O Hf O Hf O O Hf Hf O O O Hf O O O O O Hf O Hf Hf Hf Hf O Hf O O O Hf O Hf O O Sn Bi O Bi Sn O O O O", "tags": "10100010110100101111011010000011100011111111101011110000100000100001011122112221211122111112122221211212212122121111121221112222222111121112222111111111111", "positions_angstrom": [[8.625, 8.756, 9.994], [10.096, 2.97, 6.031], [1.756, 0.514, 11.19], [10.276, 7.886, 8.154], [8.275, 9.634, 7.511], [0.673, 5.413, 7.272], [8.345, 5.283, 10.201], [6.567, 9.819, 5.366], [3.444, 6.566, 11.154], [0.609, 1.094, 12.158], [7.968, 6.648, 6.38], [4.411, 2.106, 16.09], [10.433, 0.871, 7.575], [6.603, 4.826, 8.372], [4.515, 5.506, 14.45], [10.237, 1.318, 6.021], [6.568, 3.2, 14.522], [8.602, 1.83, 11.973], [9.105, 1.351, 15.925], [2.289, 5.482, 10.734], [8.426, 7.992, 5.524], [2.942, 4.222, 9.913], [6.085, 3.678, 13.094], [3.906, 7.888, 7.93], [2.644, 9.859, 11.845], [9.047, 0.356, 5.396], [1.273, 0.52, 8.406], [5.052, 3.951, 6.55], [8.095, 9.594, 5.898], [8.754, 8.41, 8.462], [7.085, 4.746, 12.394], [4.704, 7.448, 10.73], [3.019, 2.663, 9.537], [2.573, 0.771, 5.866], [4.541, 2.48, 7.001], [5.128, 10.182, 6.031], [6.751, 0.383, 10.707], [9.919, 1.949, 12.905], [7.249, 1.871, 11.096], [5.974, 6.453, 10.531], [7.306, 5.887, 11.293], [3.265, 6.505, 14.491], [1.038, 4.485, 13.537], [1.751, 2.082, 8.724], [1.739, 4.887, 12.111], [2.347, 10.496, 7.302], [3.556, 9.762, 14.29], [4.578, 6.407, 7.781], [8.012, 4.139, 9.088], [1.253, 6.228, 9.707], [7.828, 7.176, 12.137], [7.483, 2.774, 9.772], [7.896, 7.128, 7.949], [5.435, 1.147, 6.713], [3.135, 2.264, 6.205], [9.962, 4.317, 6.993], [5.34, 8.592, 11.775], [4.354, 2.448, 8.607], [2.32, 7.533, 7.691], [6.473, 6.124, 6.023], [8.878, 5.3, 6.27], [1.109, 0.936, 5.186], [4.291, 8.346, 9.435], [0.96, 6.769, 8.166], [9.624, 3.639, 8.44], [4.681, 8.892, 6.916], [5.628, 5.337, 7.173], [2.92, 1.685, 10.875], [3.78, 10.468, 5.107], [9.975, 8.219, 17.069], [10.355, 3.481, 13.034], [1.112, 10.336, 9.833], [5.767, 5.12, 20.916], [7.022, 1.618, 22.498], [6.388, 3.141, 16.542], [4.392, 1.31, 18.102], [8.49, 5.123, 21.103], [5.768, 1.619, 20.915], [5.73, -0.13, 22.872], [3.403, 8.528, 18.413], [5.728, 6.875, 22.872], [10.416, 5.649, 17.017], [9.698, 1.357, 14.38], [4.633, 4.418, 13.246], [0.475, 3.371, 22.864], [9.607, 6.871, 21.39], [1.751, 7.262, 18.791], [6.85, 5.16, 17.428], [7.323, 8.137, 17.836], [0.46, 7.214, 15.56], [4.221, 8.15, 15.355], [7.024, 8.617, 22.498], [9.814, -0.033, 19.264], [3.243, 1.622, 21.112], [5.771, 8.616, 20.914], [9.605, 3.371, 21.39], [0.476, -0.13, 22.865], [9.653, 6.734, 19.221], [8.492, 8.62, 21.104], [4.914, 3.378, 18.354], [1.742, 9.945, 18.381], [4.354, 6.874, 21.402], [7.816, 9.506, 13.257], [8.172, 6.869, 22.92], [2.917, 3.371, 22.924], [4.358, 6.909, 19.354], [5.729, 3.373, 22.873], [2.43, 2.02, 17.778], [8.17, 3.371, 22.916], [1.767, 8.62, 22.497], [2.255, 8.344, 16.247], [0.475, 6.871, 22.865], [4.453, 7.149, 17.021], [8.678, 6.906, 15.394], [4.856, 5.479, 18.102], [4.498, 9.748, 16.972], [0.636, 1.465, 18.715], [0.518, 5.115, 20.908], [8.31, 2.666, 16.396], [1.768, 5.119, 22.496], [7.024, 5.121, 22.497], [6.171, 8.904, 15.221], [4.236, -0.257, 19.321], [1.988, 3.65, 14.611], [9.606, -0.128, 21.392], [3.24, 8.623, 21.112], [2.916, -0.128, 22.927], [3.241, 5.122, 21.11], [0.515, 1.619, 20.91], [8.172, -0.13, 22.919], [4.356, -0.128, 21.403], [6.321, 1.244, 17.539], [8.482, 6.595, 17.464], [0.222, 8.689, 18.822], [6.664, 9.772, 16.974], [4.357, 3.373, 21.4], [4.637, 4.691, 15.897], [7.437, 7.742, 14.184], [0.446, 5.807, 14.18], [0.517, 8.616, 20.91], [8.488, 1.62, 21.103], [1.769, 1.62, 22.496], [2.915, 6.871, 22.925], [0.854, 5.336, 18.732], [0.103, 3.387, 18.986], [6.009, 2.467, 11.998], [2.944, 3.445, 16.35], [1.539, -0.274, 15.391], [10.464, 1.201, 16.815], [4.439, 0.032, 12.601], [7.418, 9.162, 11.428], [0.343, 8.857, 14.446], [8.228, 0.008, 16.062], [2.67, 4.871, 17.753], [5.74, 6.596, 14.333]]}, "run_times": ["melt and quench of 2 cells with the learned potential PET-MAD, 64 runs (155 atoms): 1,879 to 5,284 s each on 4 vCPUs (AMD EPYC, Intel Xeon).", "r²SCAN relaxation, 128 runs (155 atoms): 81 to 1,087 s each on 16 vCPUs (AMD EPYC, Intel Xeon).", "HSE06 single point, 4 runs (155 atoms): 502 to 830 s each on 16 vCPUs (AMD EPYC, Intel Xeon)."]}